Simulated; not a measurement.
{"formula": "Sm5Ru2", "space_group": "C2/c", "property": "Bader charges", "method": {"name": "r²SCAN, with Bader's analysis of the density", "program": "our DFT code", "known_error": "In our tests on ten compounds of lanthanides with 4f in the core, our DFT code's charge on the lanthanide was 0.03 to 0.08 e higher than VASP's, and no other element's differed by more."}, "notes": ["Sites are numbered by element in the order of the structure's list, and are given only where an element's atoms differ by 0.05 e or more.", "A Bader charge is not an oxidation state: in a salt it's usually smaller, and in an alloy it also counts how the atoms share the space.", "Our own script averages the atoms' charges, and gives any maximum of the density on a bond between two like atoms of a non-metal or metalloid to those atoms.", "Electrons between the atoms, as in an electride, count as an atom's unless the density has a maximum there.", "The remaining notes are on the crystal's structure and ground state.", "Sm is calculated as trivalent, with its 4f electrons held in the core, so their moment and levels are left out. Its PAW file is pslibrary's, regenerated with an added f projector that was set by agreement with VASP."], "structure": {"cell": {"a": 16.18, "b": 6.505, "c": 7.283, "beta": 96.76}, "sites": [["Sm", "4e", 0, 0.0752, 0.25], ["Sm", "8f", 0.0934, 0.3889, 0.9112], ["Sm", "8f", 0.2157, 0.0749, 0.3123], ["Ru", "8f", 0.1111, 0.2174, 0.5729]], "relaxed_in": "r²SCAN", "starting_structure": "a calculated one from the Materials Project"}, "values": {"mean_charges_e": {"Sm": 0.92, "Ru": -2.31}, "charges_of_unlike_sites_e": {"Sm1": 1.06, "Sm2": 0.95, "Sm3": 0.83}, "mean_basin_volumes_Å3": {"Sm": 24.8, "Ru": 33.3}}, "ground_state": {"method": "r²SCAN", "program": "our DFT code", "energy_above_hull_meV_per_atom": 0, "magnetic_order_without_4f_moments": "none"}, "run_times": {"this_property": ["Our DFT code, r²SCAN single point with Bader charges (14 atoms, 240 k-points): 31 s on 16 vCPUs (AMD EPYC)."]}}